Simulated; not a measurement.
{"formula": "Sr2AcAlO5", "space_group": "I4/mcm", "property": "effective masses", "method": {"name": "r²SCAN without spin–orbit coupling or phonons, as the bare bands' conductivity masses, averaged over each edge's carriers at 300 K", "program": "The DFT code and BoltzTraP2 26.3.1", "known_error": "In our tests against HSE06 with spin–orbit coupling, r²SCAN's mean masses were 8% off for the electrons of 12 semiconductors and 13% off for the holes of nine, which were mostly too light."}, "notes": ["A carrier's mass is the harmonic mean over directions.", "The distance to the next band is the least at one k-point, among the states within 0.1 eV of the edge.", "Coordinates of k are in the reciprocal axes of the conventional cell.", "The remaining notes are on the crystal's structure and ground state.", "The gap in r²SCAN is typically 20 to 30% too narrow, by our tests."], "caution": "Some of these results are doubtful; see the notes after them.", "structure": {"cell": {"a": 6.804, "c": 11.208}, "sites": [["Sr", "8h", 0.1733, 0.6733, 0], ["Al", "4b", 0, 0.5, 0.25], ["Ac", "4a", 0, 0, 0.25], ["O", "4c", 0, 0, 0], ["O", "16l", 0.1442, 0.6442, 0.3454]], "relaxed_in": "r²SCAN", "starting_structure": "a calculated one from the Alexandria database"}, "values": {"electron_mass_mₑ": 1.2, "electron_masses_by_direction_mₑ": {"in the ab plane": 1.7, "along c": 0.81}, "electron_density_of_states_mass_mₑ": 2.1, "effective_density_of_conduction_states_at_300_K_per_cm3": 7.9e+19, "conduction_bottom_at": "zone-boundary point k = (0.5, 0.5, 0)", "distance_to_the_next_conduction_band_eV": 0.54, "hole_mass_mₑ": 2.0, "hole_masses_by_direction_mₑ": {"in the ab plane": 1.5, "along c": 7.3}, "hole_density_of_states_mass_mₑ": 6.0, "effective_density_of_valence_states_at_300_K_per_cm3": 3.7e+20, "valence_top_at": "zone-boundary point k = (0.5, 0.5, 0)", "distance_to_the_next_valence_band_eV": 0.0}, "ground_state": {"method": "r²SCAN", "program": "dft", "energy_above_hull_meV_per_atom": 6, "magnetic_order": "none"}, "notes_on_the_results": {"notes": ["HSE06 puts the conduction bottom at Γ, so the electrons' masses may differ from these."]}, "run_times": {"this_property": ["r²SCAN single point with band energies (18 atoms, 32 k-points, bands at 27 k-points): 23 s on 4 vCPUs (Intel Xeon).", "r²SCAN single point with band energies, 5 runs (18 atoms, 32 k-points): from 23 s (bands at 133 k-points) to 51 s (bands at 320 k-points) on 16 vCPUs (Intel Xeon), summing to 2.9 min.", "BoltzTraP2, band interpolation and Boltzmann transport (18 atoms, 6 bands, 537 irreducible k-points): 18 s on 4 vCPUs (AMD EPYC).", "Together these used 49 vCPU-minutes."]}}